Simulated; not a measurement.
{"formula": "InSiSe3", "space_group": "P-31m", "property": "point defect", "of": {"defect": "O on Se's site"}, "method": {"name": "r²SCAN+rVV10 supercell at one k-point, searched from several starting structures in PBEsol, corrected for its size, and set against HSE06's band edges", "program": "VASP 6.6.1, with our DFT code for the band edges and the permittivity, and pydefect 0.10.1 for the correction", "known_error": "This sort of defect wasn't checked systematically, but donors' levels deeper than 0.1 eV were 0.4 eV from measured ones on average, and anion vacancies' 0.6 eV; formation energies were 0.5 eV off for Schottky and Frenkel pairs, nearly all in halides, and a like calculation of neutral oxygen vacancies was 0.8 eV off."}, "notes": ["Charges from +2 to −2 were calculated, in a supercell of 60 atoms whose images lie 11.3 Å apart. There, at one mean-value k-point, away from Γ, VASP relaxed 15 defect structures with PBEsol, and then, with r²SCAN+rVV10, the best at each charge that the defect held. A relaxation stops, often at its first step in the second functional, once it is predicted to gain under 4 meV more in the first or 8 meV in the second, and that gain is counted. One that runs out of steps may have up to 50 meV left. The size correction (after Kumagai and Oba) uses a static permittivity of 6.4 to 16.7 by axis.", "An electron that might trap itself beside it wasn't sought. Only the nearest neighbours are listed, so longer bonds may be left out.", "The remaining notes are on the crystal's structure and ground state.", "The gap in r²SCAN+rVV10 is typically 20 to 30% too narrow, by our tests."], "caution": "Some of these results are doubtful; see the notes after them.", "structure": {"cell": {"a": 6.519, "c": 6.788}, "sites": [["In", "2c", "1/3", "2/3", 0], ["Si", "2e", 0, 0, 0.1677], ["Se", "6k", 0.3362, 0, 0.2608]], "relaxed_in": "r²SCAN+rVV10", "starting_structure": "a calculated one, made by putting other elements into a structure from the Materials Project or the Crystallography Open Database and relaxing it with the learned potential PET-OMat"}, "values": {"stable_charges": null, "transition_levels": null, "formation_energy_with_fermi_level_at_valence_band_top_eV": null, "formation_energy_with_fermi_level_in_mid_gap_eV": null}, "ground_state": {"method": "r²SCAN+rVV10", "program": "our DFT code", "energy_above_hull_meV_per_atom": 0, "magnetic_order": "none"}, "notes_on_the_results": {"notes": ["The band edges are HSE06's, by our DFT code, 1.6 eV apart. Aligned by the mean electrostatic potential, HSE06's valence-band top lies 0.25 eV below r²SCAN+rVV10's, and its conduction-band bottom 0.14 eV above r²SCAN+rVV10's, whose gap is 1.25 eV with the supercell's settings. Unless it is said below, a deep level stays put while those edges move, so its depth changes by that edge's shift.", "The defect's levels aren't settled, since the search for a trapped hole found only one that is spread over many atoms, whose depth this method can't give.", "What follows is what came out all the same, and none of it is settled. As the Fermi level rises through the gap, the defect's charge goes from +2 to 0. (+2/0) lies 0.66 eV above the valence-band top and 0.98 eV below the conduction-band bottom. It takes more than one electron at once (negative U), and there the charge +1 lies at most 0.66 eV higher (as 0 with a free hole).", "At a charge of 0, it has 1 Si at 1.66 Å, where Se had 1 Si at 2.28 Å, and lies 0.7 Å off the site. At a charge of +2, it has 2 Si at 1.67 Å, where Se had 1 Si at 2.28 Å, and lies 1.9 Å off the site, and one Si atom has moved 0.8 Å away from the defect's site.", "Formation energy, not settled: 1.99 eV with the Fermi level in mid-gap (0.68 eV at the valence-band top and 1.99 eV at the conduction-band bottom), under the conditions of growth that favour the defect most, with chemical potentials, counted from the elements at 0 K, of −4.43 eV for O and −0.73 eV for Se, in equilibrium with solid InSe from the Materials Project and solid SiO₂ from the Materials Project."]}, "run_times": {"this_property": ["Our DFT code, r²SCAN single point, 2 runs (10 atoms): 7 s (4×4×4 k-mesh) and 15 s (192 k-points) on 4 vCPUs (Intel Xeon).", "Our DFT code, r²SCAN single point with band energies, 4 runs (10 atoms): from 7 s (4×4×4 k-mesh, bands at 15 k-points) to 13 s (4×4×4 k-mesh, bands at 55 k-points) on 4 vCPUs, summing to 40 s.", "Our DFT code, HSE06 single point with band energies (10 atoms, 4×4×4 k-mesh, bands at 3 k-points): 64 s on 16 vCPUs (AMD EPYC).", "Our DFT code, r²SCAN DFPT Γ-point phonons, permittivity and Born charges with their ground state (10 atoms, 4×4×4 k-mesh, 6×6×6 k-mesh for the density and further k-points of its own for the field's response): 80 s on 16 vCPUs (AMD EPYC).", "pydefect, finite-size charge corrections, 17 runs: 2 to 4 s each on 4 vCPUs, summing to 53 s.", "Its runs, timed or not, include those on the perfect crystal, and any on an element, but not those behind its hull of competing phases."]}}